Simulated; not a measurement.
{"formula": "ZnB12O14(OH)10", "space_group": "P2_1/c", "property": "an insulator's quasiparticle gap, as photoemission measures it", "method": {"name": "G₀W₀, starting from the crystal as relaxed in r²SCAN+rVV10", "program": "dft", "settings": {"start": "HSE06"}, "as_run": ["G₀W₀ from HSE06, by the DFT code, on the structure that r²SCAN+rVV10 relaxed in the DFT code, with the screening's full dependence on frequency and without spin–orbit coupling or phonons. G₀W₀'s gap includes the effect of the self-energy's off-diagonal terms."], "by_quantity": ["band gap, least direct gap: G₀W₀ from HSE06"], "in_general": "One step of many-body perturbation theory corrects a starting functional's band edges for screened exchange and correlation. Excitons, phonons and spin–orbit coupling, which usually lower absorption edges, are left out. Started from r²SCAN it averaged 0.1 eV above 24 simple solids' measured gaps, and started from HSE06 0.3, scattering by 0.2. Those tests extrapolated the basis, where this calculation takes the DFT code's correction for it, and their errors needn't hold where compact d or f levels form a band edge. None of these tests had the self-energy's off-diagonal terms. The DFT code calculates the quasiparticle levels. Our own scripts extrapolate them in k-points, apply the DFT code's correction for the incomplete basis and the effect of its off-diagonal terms, interpolate the corrections onto the crystal's denser bands, and for heavy atoms may estimate spin–orbit coupling from its effect in r²SCAN."}, "caution": "Some of these results are doubtful; see the notes after them.", "values": {"band_gap_by_G₀W₀_from_HSE06_in_eV": 10.16, "least_direct_gap_by_G₀W₀_from_HSE06_in_eV": 10.17, "excess_of_the_least_direct_gap_over_the_band_gap_by_G₀W₀_from_HSE06_in_eV": 0}, "structure": {"cell": {"a": 11.416, "b": 8.519, "c": 8.615, "beta": 102.65}, "sites": [["Zn", "2a", 0, 0, 0], ["H", "4e", 0.1827, 0.117, 0.3492], ["H", "4e", 0.2093, 0.6421, 0.5066], ["H", "4e", 0.2659, 0.5925, 0.0693], ["H", "4e", 0.3235, 0.2252, 0.7043], ["H", "4e", 0.41, 0.0988, 0.9317], ["B", "4e", 0.0201, 0.247, 0.7511], ["B", "4e", 0.0861, 0.5184, 0.2037], ["B", "4e", 0.1471, 0.2039, 0.557], ["B", "4e", 0.2825, 0.0396, 0.14], ["B", "4e", 0.3512, 0.6011, 0.897], ["B", "4e", 0.4745, 0.5987, 0.7077], ["O", "4e", 0.0106, 0.0775, 0.7678], ["O", "4e", 0.0495, 0.2133, 0.1], ["O", "4e", 0.0842, 0.6762, 0.222], ["O", "4e", 0.1309, 0.202, 0.3812], ["O", "4e", 0.1606, 0.455, 0.116], ["O", "4e", 0.1864, 0.5353, 0.5252], ["O", "4e", 0.2653, 0.2142, 0.1194], ["O", "4e", 0.2751, 0.0033, 0.3042], ["O", "4e", 0.3293, 0.6539, 0.0373], ["O", "4e", 0.3985, 0.0006, 0.1103], ["O", "4e", 0.4196, 0.1422, 0.8295], ["O", "4e", 0.4514, 0.8464, 0.3483]], "relaxed_in": "r²SCAN+rVV10", "starting_structure": "a measured one from the Crystallography Open Database"}, "notes_on_the_results": {"notes": ["G₀W₀ from HSE06, by the DFT code, on the structure that r²SCAN+rVV10 relaxed in the DFT code, with the screening's full dependence on frequency and without spin–orbit coupling or phonons. G₀W₀'s gap includes the effect of the self-energy's off-diagonal terms.", "Band gap by G₀W₀: 10.16 eV, direct, at Γ. Other k-points, in another valley or along a flat band, lie so near an edge in energy that whether the gap is direct is too close to tell. Taken at face value, the valence band is about as high at the zone-boundary point k = (0.5, 0, 0) as at Γ. Here k is in the reciprocal axes of the conventional cell.", "In HSE06, G₀W₀'s two edge states lie 7.94 eV apart. With bare exact exchange in place of HSE06's exchange and correlation they would lie 16.9 eV apart, so screening and the bands' mixing together take back 6.7 eV. The quasiparticles' weights Z are 0.84 at the top and 0.89 at the bottom.", "Convergence: 8 k-points, with the screening and the empty bands cut off at 100 eV, give an unconverged 9.42 eV between the two states that form the edges once the basis is corrected, but before the bands mix. Extrapolating the mesh, from 4 and 8 points, changes that by −0.01 eV. The DFT code's own correction for the incomplete basis, taken from two further runs on that finer mesh, one without it and one with it and with the program's own choice of bands and screening cutoff, changes it by +0.80 eV. The self-energy's off-diagonal terms, which let the bands mix, are from one more run on that mesh, and change the gap by −0.05 eV. An edge lies between the mesh's points, where the correction is interpolated. The numerical error is about ±0.32 eV, mostly from the basis. That error's share from the basis isn't measured for this crystal, but is taken as 40% of the correction, and at least 0.25 eV. That of the mixing isn't estimated, and is left out.", "Where HSE06 mixes Zn's filled 3d levels into the valence top, the off-diagonal terms can undo part of that and raise the top, though no second code has checked by how much. The weights Z, the gaps between the same states and any remark on the bands' order are for the states before they mix. The compact d levels of Zn converge very slowly with the basis in GW, so where they form a band edge, the gap rests on the DFT code's correction for that basis, and may be off by a few tenths of an eV. But its accuracy isn't established for Zn, where the error may be larger. Spin–orbit coupling changes r²SCAN's gap by under 0.02 eV.", "The self-energy's off-diagonal terms, which G₀W₀ usually leaves out, are included here. They change its band gap by −0.05 eV, and that figure may be off by an amount that isn't measured for this crystal."], "on_the_method": {"caveats": ["Where HSE06 mixes Zn's filled 3d levels into the valence top, the off-diagonal terms can undo part of that and raise the top, though no second code has checked by how much. The weights Z, the gaps between the same states and any remark on the bands' order are for the states before they mix. The compact d levels of Zn converge very slowly with the basis in GW, so where they form a band edge, the gap rests on the DFT code's correction for that basis, and may be off by a few tenths of an eV. But its accuracy isn't established for Zn, where the error may be larger.", "The self-energy's off-diagonal terms, which G₀W₀ usually leaves out, are included here. They change its band gap by −0.05 eV, and that figure may be off by an amount that isn't measured for this crystal.", "An edge lies between the mesh's points, where the correction is interpolated. The numerical error is about ±0.32 eV, mostly from the basis. That error's share from the basis isn't measured for this crystal, but is taken as 40% of the correction, and at least 0.25 eV. That of the mixing isn't estimated, and is left out."], "uncertainty_of_the_calculation": {"band gap": "0.32 eV"}}}, "run_times": {"this_calculation": ["G₀W₀@HSE06 quasiparticle energies with their ground state, 2 runs (94 atoms, 2,058 bands, 100 eV screening cutoff): 2.2 min (4 k-points) and 3.0 min (8 k-points) on 60 vCPUs (AMD EPYC).", "G₀W₀@HSE06 quasiparticle energies without the basis correction, with their ground state (94 atoms, 8 k-points, 2,058 bands, 100 eV screening cutoff): 6.1 min on 60 vCPUs (Intel Xeon).", "G₀W₀@HSE06 quasiparticle energies with the basis correction, with their ground state (94 atoms, 8 k-points, 1,209 bands, 100 eV screening cutoff): 93 s on 60 vCPUs (Intel Xeon).", "G₀W₀@HSE06 quasiparticle energies with the basis correction and off-diagonal terms, with their ground state (94 atoms, 8 k-points, 1,209 bands, 100 eV screening cutoff): 2.8 min on 60 vCPUs (Intel Xeon).", "r²SCAN+rVV10 single point with band energies (94 atoms, 12 k-points, bands at 1 k-point): 26 s on 16 vCPUs (Intel Xeon).", "r²SCAN single point, 2 runs (94 atoms): 16 s (12 k-points) and 46 s (54 k-points) on 16 vCPUs.", "r²SCAN single point with band energies, 2 runs (94 atoms, 12 k-points): 33 s (bands at 21 k-points) and 1.7 min (bands at 60 k-points) on 16 vCPUs.", "r²SCAN+SOC single point with band energies (94 atoms, 12 k-points, with a search for the band edges over many further k-points): 1.7 min on 16 vCPUs (Intel Xeon).", "Together these used 17 vCPU-hours."]}}